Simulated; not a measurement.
{"formula": "Ba6Sn2N", "space_group": "P2_1/c", "property": "a calculation that gave no result", "of": {"calculation": "the spins' linear response", "settings": {"transition": "Curie", "functional": "r2SCAN"}}, "method": {"name": "the spins' linear response, for the crystal as relaxed in r²SCAN", "program": "dft"}, "notes": ["The remaining notes are on the crystal's structure and ground state.", "r²SCAN can choose the wrong magnetic order, or give one to a crystal that really has none."], "caution": "The crystal's structure or ground state is in some doubt; see the notes after the results.", "structure": {"cell": {"a": 7.964, "b": 7.929, "c": 13.79, "beta": 125.28}, "sites": [["Ba", "4e", 0.1751, 0.0053, 0.2371], ["Ba", "4e", 0.2401, 0.7339, 0.031], ["Ba", "4e", 0.2973, 0.211, 0.0332], ["Sn", "4e", 0.2554, 0.023, 0.7496], ["N", "2a", 0, 0, 0]], "relaxed_in": "r²SCAN", "starting_structure": "a calculated one from the Alexandria database"}, "ground_state": {"method": "r²SCAN", "program": "dft", "energy_above_hull_meV_per_atom": 0, "magnetic_order": "ferromagnetic", "kind_of_order_is_decided_in_this_method": false}, "notes_on_the_results": {"notes": ["The calculation in r²SCAN gave no ordering temperature. The response couldn't be completed, as happens where a moment dies on the finer mesh or the state is unstable, so there are no values.", "The remaining notes are on the crystal's structure and ground state.", "The magnetic order is undecided, since a rougher run with opposed spins, which are slight within the atomic spheres, ended near or below parallel spins and wasn't followed up.", "In r²SCAN, a gap as narrow as this crystal's is often half the real one, or less."]}, "run_times": {"this_calculation": ["r²SCAN single point (18 atoms, 24 k-points, spin-polarised, light settings): 12 s on 16 vCPUs (AMD EPYC).", "r²SCAN single point with exchange couplings, stopped by an error (18 atoms, 48 k-points, spin-polarised): 4.0 min on 16 vCPUs (AMD EPYC).", "Together these used 68 vCPU-minutes."]}}